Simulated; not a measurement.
{"series": "Core levels after adsorption of H2S and the thiols, RSH, on Mo(110), with half a layer of O in threefold hollows (2×1)", "what_changes": "the group R", "about": "These values are gathered from the members' own records, and the series may have further members that aren't given here. A pair of members is compared in the methods that have both. The methods disagree on it if two put it in opposite orders, each by more than any stated margin, and it's otherwise too close to tell if one is within that margin. Signs are counted likewise. A percentage is null where the mean size is within the margin. Agreement between methods doesn't show that they're right.", "quantities": [{"quantity": "S 2p3/2 binding energy from the Fermi level, in eV", "methods_and_checks": ["Plane-wave PAW DFT in VASP 6.6.1, as the difference of total energies with and without a core hole, corrected on a surface for the hole's periodic images. Each functional takes the same structure, which r²SCAN+rVV10 in our DFT code relaxed, mostly from a learned potential's proposal. Each element's binding energies are tied to one measured line, so the functionals' agreement on their size shows little, and it's their changes between members that test them. The runs have a frozen core, and on our test molecules r²SCAN's 2p shifts of Al, Si, P and S were on average 6 to 7% larger than all-electron PySCF's, by up to 0.6 eV, and some metals' were off by as large a share or more. A small shift whose initial- and final-state parts nearly cancel can be off by a larger one. A member with unlike atoms of an element gives the sort that its note names. Unless the quantity names an element, that atom can be of another element from one member to the next, as the one that binds comes first. Outside metals each face has its own zero, its vacuum level, so a change of binding energy between faces includes that of their potentials, and spectra wouldn't show it as it stands. Members can differ in their site and coverage, and their own records have the known errors."], "members": [{"member": "H2S", "note": "2p3/2 of S in H2S, bonded to 2 H, and to Mo of the surface", "r²SCAN": 164.14, "RPBE": 164.1, "PBEsol": 164.04}, {"member": "MeSH", "note": "2p3/2 of S in MeSH, bonded to H and C, and to Mo of the surface; its sort is unchecked against measurements", "r²SCAN": 163.8, "RPBE": 163.79, "PBEsol": 163.75}, {"member": "EtSH", "note": "2p3/2 of S in EtSH, bonded to H and C, and to 2 Mo of the surface; its sort is unchecked against measurements", "r²SCAN": 163.88, "RPBE": 163.87, "PBEsol": 163.89}, {"member": "BuSH", "note": "2p3/2 of S in BuSH, bonded to H and C, and to Mo of the surface; its sort is unchecked against measurements", "r²SCAN": 163.69, "RPBE": 163.68, "PBEsol": 163.64}, {"member": "HexSH", "note": "2p3/2 of S in HexSH, bonded to H and C, and to 2 Mo of the surface; its sort is unchecked against measurements", "r²SCAN": 163.9, "RPBE": 163.89, "PBEsol": 163.9}, {"member": "PhSH", "note": "2p3/2 of S in PhSH, bonded to H and C, and to Mo of the surface; its sort is unchecked against measurements", "r²SCAN": 163.92, "RPBE": 163.9, "PBEsol": 163.87}], "agreement": {"margin": 0.1, "all methods": {"on_each_member's_sign": {"agree": 6, "disagree": 0}, "on_each_pair's_order": {"agree": 10, "disagree": 0, "too_close_to_tell": 5}}, "RPBE against r²SCAN": {"on_each_member's_sign": {"agree": 6, "disagree": 0}, "on_each_pair's_order": {"agree": 10, "disagree": 0, "too_close_to_tell": 5}, "mean_difference": -0.0167, "mean_absolute_difference_as_percent_of_the_mean_size": 0.0, "mean_absolute_difference_in_changes_between_members_as_percent_of_their_mean_size": 6.8}, "PBEsol against r²SCAN": {"on_each_member's_sign": {"agree": 6, "disagree": 0}, "on_each_pair's_order": {"agree": 10, "disagree": 0, "too_close_to_tell": 5}, "mean_difference": -0.04, "mean_absolute_difference_as_percent_of_the_mean_size": 0.0, "mean_absolute_difference_in_changes_between_members_as_percent_of_their_mean_size": 26.6}}}, {"quantity": "shift of the named atom's line from the free molecule's, in eV", "methods_and_checks": ["Plane-wave PAW DFT in VASP 6.6.1, as the difference of total energies with and without a core hole, corrected on a surface for the hole's periodic images. Each functional takes the same structure, which r²SCAN+rVV10 in our DFT code relaxed, mostly from a learned potential's proposal. Each element's binding energies are tied to one measured line, so the functionals' agreement on their size shows little, and it's their changes between members that test them. The runs have a frozen core, and on our test molecules r²SCAN's 2p shifts of Al, Si, P and S were on average 6 to 7% larger than all-electron PySCF's, by up to 0.6 eV, and some metals' were off by as large a share or more. A small shift whose initial- and final-state parts nearly cancel can be off by a larger one. A member with unlike atoms of an element gives the sort that its note names. Unless the quantity names an element, that atom can be of another element from one member to the next, as the one that binds comes first. Outside metals each face has its own zero, its vacuum level, so a change of binding energy between faces includes that of their potentials, and spectra wouldn't show it as it stands. Members can differ in their site and coverage, and their own records have the known errors."], "members": [{"member": "H2S", "note": "2p3/2 of S in H2S, bonded to 2 H, and to Mo of the surface; counted from free H2S's S bonded to 2 H", "r²SCAN": -0.97, "RPBE": -1.2, "PBEsol": -1.01}, {"member": "MeSH", "note": "2p3/2 of S in MeSH, bonded to H and C, and to Mo of the surface; counted from free MeSH's S bonded to H and C; its sort is unchecked against measurements", "r²SCAN": -0.57, "RPBE": -0.76, "PBEsol": -0.6}, {"member": "EtSH", "note": "2p3/2 of S in EtSH, bonded to H and C, and to 2 Mo of the surface; counted from free EtSH's S bonded to H and C; its sort is unchecked against measurements", "r²SCAN": -0.2, "RPBE": -0.39, "PBEsol": -0.18}, {"member": "BuSH", "note": "2p3/2 of S in BuSH, bonded to H and C, and to Mo of the surface; counted from free BuSH's S bonded to H and C; its sort is unchecked against measurements", "r²SCAN": -0.26, "RPBE": -0.44, "PBEsol": -0.29}, {"member": "PhSH", "note": "2p3/2 of S in PhSH, bonded to H and C, and to Mo of the surface; counted from free PhSH's S bonded to H and C; its sort is unchecked against measurements", "r²SCAN": -0.39, "RPBE": -0.55, "PBEsol": -0.41}], "agreement": {"margin": 0.1, "all methods": {"on_each_member's_sign": {"agree": 5, "disagree": 0}, "on_each_pair's_order": {"agree": 9, "disagree": 0, "too_close_to_tell": 1}}, "RPBE against r²SCAN": {"on_each_member's_sign": {"agree": 5, "disagree": 0}, "on_each_pair's_order": {"agree": 9, "disagree": 0, "too_close_to_tell": 1}, "mean_difference": -0.19, "mean_absolute_difference_as_percent_of_the_mean_size": 39.7, "mean_absolute_difference_in_changes_between_members_as_percent_of_their_mean_size": 8.1}, "PBEsol against r²SCAN": {"on_each_member's_sign": {"agree": 5, "disagree": 0}, "on_each_pair's_order": {"agree": 9, "disagree": 0, "too_close_to_tell": 1}, "mean_difference": -0.02, "mean_absolute_difference_as_percent_of_the_mean_size": 5.9, "mean_absolute_difference_in_changes_between_members_as_percent_of_their_mean_size": 7.0}}}, {"quantity": "shift from the substrate's own line, of a surface atom that the species has changed, in eV", "methods_and_checks": ["Plane-wave PAW DFT in VASP 6.6.1, as the difference of total energies with and without a core hole, corrected on a surface for the hole's periodic images. Each functional takes the same structure, which r²SCAN+rVV10 in our DFT code relaxed, mostly from a learned potential's proposal. Each element's binding energies are tied to one measured line, so the functionals' agreement on their size shows little, and it's their changes between members that test them. The runs have a frozen core, and on our test molecules r²SCAN's 2p shifts of Al, Si, P and S were on average 6 to 7% larger than all-electron PySCF's, by up to 0.6 eV, and some metals' were off by as large a share or more. A small shift whose initial- and final-state parts nearly cancel can be off by a larger one. A member with unlike atoms of an element gives the sort that its note names. Unless the quantity names an element, that atom can be of another element from one member to the next, as the one that binds comes first. Outside metals each face has its own zero, its vacuum level, so a change of binding energy between faces includes that of their potentials, and spectra wouldn't show it as it stands. Members can differ in their site and coverage, and their own records have the known errors."], "members": [{"member": "H2S", "note": "3d5/2 of surface Mo bonded to O and 10 Mo, and to S of the species", "r²SCAN": 0.17, "RPBE": 0.13, "PBEsol": 0.13}, {"member": "MeSH", "note": "3d5/2 of surface Mo bonded to O and 10 Mo, and to S of the species; its sort is unchecked against measurements", "r²SCAN": 0.19, "RPBE": 0.15, "PBEsol": 0.15}, {"member": "EtSH", "note": "3d5/2 of surface Mo bonded to O and 10 Mo, and to S of the species; its sort is unchecked against measurements", "r²SCAN": 0.24, "RPBE": 0.19, "PBEsol": 0.19}, {"member": "BuSH", "note": "3d5/2 of surface Mo bonded to O and 10 Mo, and to S of the species; its sort is unchecked against measurements", "r²SCAN": 0.19, "RPBE": 0.14, "PBEsol": 0.15}, {"member": "HexSH", "note": "3d5/2 of surface Mo bonded to O and 10 Mo, and to S of the species; its sort is unchecked against measurements", "r²SCAN": 0.22, "RPBE": 0.18, "PBEsol": 0.17}, {"member": "PhSH", "note": "3d5/2 of surface Mo bonded to O and 10 Mo, and to S of the species; its sort is unchecked against measurements", "r²SCAN": 0.19, "RPBE": 0.14, "PBEsol": 0.15}], "agreement": {"margin": 0.1, "all methods": {"on_each_member's_sign": {"agree": 6, "disagree": 0}, "on_each_pair's_order": {"agree": 0, "disagree": 0, "too_close_to_tell": 15}}, "RPBE against r²SCAN": {"on_each_member's_sign": {"agree": 6, "disagree": 0}, "on_each_pair's_order": {"agree": 0, "disagree": 0, "too_close_to_tell": 15}, "mean_difference": -0.045, "mean_absolute_difference_as_percent_of_the_mean_size": 22.5, "mean_absolute_difference_in_changes_between_members_as_percent_of_their_mean_size": null}, "PBEsol against r²SCAN": {"on_each_member's_sign": {"agree": 6, "disagree": 0}, "on_each_pair's_order": {"agree": 0, "disagree": 0, "too_close_to_tell": 15}, "mean_difference": -0.0433, "mean_absolute_difference_as_percent_of_the_mean_size": 21.7, "mean_absolute_difference_in_changes_between_members_as_percent_of_their_mean_size": null}}}, {"quantity": "C 1s binding energy from the Fermi level, in eV", "methods_and_checks": ["Plane-wave PAW DFT in VASP 6.6.1, as the difference of total energies with and without a core hole, corrected on a surface for the hole's periodic images. Each functional takes the same structure, which r²SCAN+rVV10 in our DFT code relaxed, mostly from a learned potential's proposal. Each element's binding energies are tied to one measured line, so the functionals' agreement on their size shows little, and it's their changes between members that test them. The runs have a frozen core, and on our test molecules r²SCAN's 2p shifts of Al, Si, P and S were on average 6 to 7% larger than all-electron PySCF's, by up to 0.6 eV, and some metals' were off by as large a share or more. A small shift whose initial- and final-state parts nearly cancel can be off by a larger one. A member with unlike atoms of an element gives the sort that its note names. Unless the quantity names an element, that atom can be of another element from one member to the next, as the one that binds comes first. Outside metals each face has its own zero, its vacuum level, so a change of binding energy between faces includes that of their potentials, and spectra wouldn't show it as it stands. Members can differ in their site and coverage, and their own records have the known errors."], "members": [{"member": "MeSH", "note": "1s of C in MeSH, bonded to 3 H and S; its sort is unchecked against measurements", "r²SCAN": 285.22, "RPBE": 285.2, "PBEsol": 285.15}, {"member": "EtSH", "note": "1s of C in EtSH, bonded to 2 H, C and S; its sort is unchecked against measurements", "r²SCAN": 285.45, "RPBE": 285.43, "PBEsol": 285.43}, {"member": "BuSH", "note": "1s of C in BuSH, bonded to 2 H, C and S; its sort is unchecked against measurements", "r²SCAN": 285.28, "RPBE": 285.26, "PBEsol": 285.25}, {"member": "HexSH", "note": "1s of C in HexSH, bonded to 2 H, C and S; its sort is unchecked against measurements", "r²SCAN": 285.15, "RPBE": 285.14, "PBEsol": 285.15}, {"member": "PhSH", "note": "1s of C in PhSH, bonded to 2 C and S; its sort is unchecked against measurements", "r²SCAN": 285.11, "RPBE": 285.03, "PBEsol": 285.13}], "agreement": {"margin": 0.1, "all methods": {"on_each_member's_sign": {"agree": 5, "disagree": 0}, "on_each_pair's_order": {"agree": 5, "disagree": 0, "too_close_to_tell": 5}}, "RPBE against r²SCAN": {"on_each_member's_sign": {"agree": 5, "disagree": 0}, "on_each_pair's_order": {"agree": 7, "disagree": 0, "too_close_to_tell": 3}, "mean_difference": -0.03, "mean_absolute_difference_as_percent_of_the_mean_size": 0.0, "mean_absolute_difference_in_changes_between_members_as_percent_of_their_mean_size": 17.3}, "PBEsol against r²SCAN": {"on_each_member's_sign": {"agree": 5, "disagree": 0}, "on_each_pair's_order": {"agree": 5, "disagree": 0, "too_close_to_tell": 5}, "mean_difference": -0.02, "mean_absolute_difference_as_percent_of_the_mean_size": 0.0, "mean_absolute_difference_in_changes_between_members_as_percent_of_their_mean_size": 25.9}}}]}